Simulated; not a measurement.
{"fragment": "CH3", "formula": "CH3", "covered_by": "Si*, 12 in the cell, or 8.8 a nm²", "face": "C54-TiSi₂(111)", "about": "Part of a network of reactions for the thermal atomic layer deposition of TiSi2 on itself. The slab was cut from the crystal at rev-vdW-DF2's lattice (a = 4.805, b = 8.267, c = 8.541 Å), and is 6.9 Å thick, with its lowest 42% of atoms held and Si outermost. In rev-vdW-DF2 it had the lowest surface energy of 26 endings of 9 low-index faces that aren't polar, each in its smallest cell, at chemical potentials midway between those of the film's equilibria with its two neighbouring solids. In rev-vdW-DF2's tests of this slab with Cl, CO and an adatom, a finer k-mesh than the energies' moved an energy of adsorption by up to 0.01 eV (1.1%), a wider cell (where the site was the same) by 0.006 eV (0.5%), and more held layers by 0.04 eV (3.5%), where the percentages are of those energies' mean size. The film is taken to be this form of the crystal, though it may grow in another, or be amorphous.", "method": "Plane-wave PAW DFT in our DFT code. rev-vdW-DF2 made the structures and vibrations, from starts that learned potentials proposed, and r²SCAN+rVV10, optB88-vdW and RPBE are single points on those structures. optB88-vdW is close kin to rev-vdW-DF2, so their agreement shows little. RPBE has no dispersion, so it binds large fragments too weakly, to the slab and to each other. A star marks what is adsorbed. Energies are electronic, with no zero-point energy unless they say so. PET-MAD ran with D3 dispersion. The slab is Ti24Si48, with its lowest 30 atoms held, in a cell of 1.36 nm² by 22.5 Å, with a dipole correction. Its k-mesh is 2×2 shifted for structures and 3×3 for energies, which are extrapolated from a Gaussian smearing of 0.2 eV. Each energy had a search for lower electronic states. rev-vdW-DF2's also tested for a magnet, and the other methods have spin only where it found one. In a bond or a structure the slab's atoms are marked (s) and the layer's (l), and z is from the slab's highest atom under the layer alone. Atoms count as bonded within 1.22 times the sum of their covalent radii plus 0.1 Å, and hollows of different stacking aren't told apart. Wavenumbers are with the slab held still, so by the reduced mass the stretch of a bond to one of its atoms is too low, by up to about half where that atom is much the lighter. The layer is held still too, so the stretch of a heavy atom's bond to one of its light atoms can be several times too low. The layer serves as the surface. Its atoms stay near their places in the lowest arrangement found in which all touch the slab, and none of the slab's moves by over about 1.8 Å. Each energy is taken against that layer alone. Whatever the equation names is added to the whole layer. Whether such a layer would form, or last at a process's temperature, isn't tested here.", "the_layer_alone_in_rev-vdW-DF2": {"copies_by_their_bonds": {"Si to 4 Si and 2 Ti": 6, "Si to 2 Si and 1 Ti": 6}, "contacts_of_bonding_length_between_copies": {"Si–Si": 12}, "it_rebuilds_the_face": "It moves atoms of the slab by up to about 1.2 Å."}, "known_errors": ["Against 9 binding energies of H, O and small molecules on Ru, Rh and Ir, derived from measurements, the mean absolute error was 0.33 eV (29% of the mean size) in rev-vdW-DF2, 0.49 (43%) in r²SCAN+rVV10, 0.33 (29%) in optB88-vdW and 0.29 (25%) in RPBE. In rev-vdW-DF2, all of them were too strong. RPBE's error is mostly that of NH₃ and two alkanes, which it binds too weakly or not at all. In rev-vdW-DF2, 7 differences between them of over 0.2 eV (0.61 on average) were 25% off, and 100% had the right sign. So rev-vdW-DF2 missed our pass mark (0.2 eV and 25%, with differences under 50% off and 85% right in sign). Trends between faces are barely tested. No measured case had a halogen, a precursor or a large ligand, or was on Mo or a compound.", "That check is of clean faces. Among spectators only two values were checked, water's binding among O on Ru and CO's barrier to burning among O on Rh (with 0.44 of a layer, against the measured 0.5), and the mean absolute error was 0.18 eV (20% of the mean size) in rev-vdW-DF2, 0.33 (37%) in r²SCAN+rVV10, 0.18 (21%) in optB88-vdW and 0.27 (30%) in RPBE. These are too few for a pass.", "A lower arrangement may exist. A fragment that is no step's reactant has seldom had such a start.", "Of 161 random states and tops on covered faces, a search twice as long from another seed found one lower by over 0.1 eV for 29 (18%), by 1.12 eV at most, and only a higher one for 25. It found one for 1 of the 2 that had none.", "In 14 random cases with no spin in the narrower cells, VASP's r²SCAN+rVV10 gave the saddles' heights over their two ends within 0.008 eV of this program's on average (1.0% of their mean size), and 0.04 eV at worst."], "search": "The learned potential PET-MAD relaxed 32 starts, and then 16 changes to the lowest. Another learned potential relaxed the lowest again, with more starts. DFT relaxed 3 of the proposed structures.", "reaction": "CH3(g) → CH3*", "its_energy_eV": {"covered": {"rev-vdW-DF2": -2.55, "r²SCAN+rVV10": -2.51, "optB88-vdW": -2.5, "RPBE": -2.17, "range": "0.38 eV, 16% of their mean size (0.05 eV without RPBE)", "signs": "agree"}, "clean": {"rev-vdW-DF2": -2.18, "r²SCAN+rVV10": -2.09, "optB88-vdW": -2.11, "RPBE": -1.72}}, "rise_from_the_clean_face_eV": {"rev-vdW-DF2": -0.38, "r²SCAN+rVV10": -0.43, "optB88-vdW": -0.39, "RPBE": -0.45, "range": "0.07 eV, 17% of their mean size (0.05 eV without RPBE)", "signs": "agree"}, "in_rev-vdW-DF2": {"bonded": "C to 1 Si", "bonded_on_the_clean_face": "C to 1 Si", "bonds_to_the_slab_Å": {"C1–Si(l)": [1.89]}, "own_bonds_Å": {"C1–H2": 1.1, "C1–H3": 1.1, "C1–H4": 1.1}, "bader_charge_e": -0.59, "bader_charges_e": {"C1": -0.69, "H2": 0.04, "H3": 0.04, "H4": 0.04}, "work_function_eV": {"the_layer_alone": 5.03, "with_it": 4.75}, "structure_Å": "C1 0.00 0.00 2.88; H2 0.85 0.51 3.35; H3 -0.93 0.50 3.18; H4 -0.03 -1.05 3.22; Si(l) 0.16 0.06 1.00"}, "run_times": ["a search for a fragment's layers with the learned potential PET-MAD (102 atoms): 2,171 s on 16 vCPUs (AMD EPYC).", "anneals by molecular dynamics, and relaxations with a learned potential, and not DFT (84 atoms): 143 s on one shared H100.", "relaxations with a learned potential, and not DFT, 2 runs (84 to 88 atoms): 1 to 7 s each on one shared H100.", "rev-vdW-DF2 relaxation of a slab in our DFT code, 5 runs (84 to 88 atoms): 62 to 106 s each on 16 vCPUs (AMD EPYC, Intel Xeon).", "rev-vdW-DF2 single point on a slab in our DFT code, with a search for lower electronic states, 3 runs (84 to 88 atoms): 39 to 283 s each on 16 vCPUs (AMD EPYC, Intel Xeon).", "a search for a fragment's poses with the learned potential PET-MAD (88 atoms): 152 s on 16 vCPUs (Intel Xeon).", "r²SCAN+rVV10 single point on a slab in our DFT code, with a search for lower electronic states, 2 runs (84 to 88 atoms): 120 to 159 s each on 16 vCPUs (AMD EPYC, Intel Xeon).", "optB88-vdW single point on a slab in our DFT code, with a search for lower electronic states, 2 runs (84 to 88 atoms): 49 to 76 s each on 16 vCPUs (AMD EPYC, Intel Xeon).", "RPBE single point on a slab in our DFT code, with a search for lower electronic states, 2 runs (84 to 88 atoms): 39 to 130 s each on 16 vCPUs (AMD EPYC, Intel Xeon).", "rev-vdW-DF2 force constants of an adsorbate by finite differences in our DFT code (88 atoms): 389 s on 16 vCPUs (AMD EPYC)."]}